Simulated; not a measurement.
{"formula": "Sr6CdSn(BO3)6", "space_group": "R-3", "property": "relaxed structure and formation energy", "method": {"name": "r²SCAN", "program": "dft", "known_error": "On oxides and halides in our tests, it missed measured formation enthalpies by 0.07 eV per atom and volumes by 1% on average. Its competing phases and elements may have used any of our builds. Put on one zero, their energies agreed within 0.13 meV per atom in nine of ten, but about one magnetic run in fifty ended in another state."}, "notes": ["A learned potential took the relaxation's first steps, and DFT finished it. No distortion of lower symmetry was looked for, except any that an order of spins or orbitals brings, so the crystal may be unstable against one.", "The values with spin–orbit coupling rest on a further run, with no atom moved. All the others leave it out.", "The hull is built from a list of measured and predicted phases of these elements, in the same method. Most of those were relaxed by a learned potential and then loosely by DFT, which in a few left the potential's cell as it was.", "A label such as O1 counts that element's sites, in the structure's order.", "Our list of phases has no other structure of this formula, so none was compared.", "The gap in r²SCAN is typically 20 to 30% too narrow, by our tests."], "structure": {"cell": {"a": 12.254, "c": 9.199}, "sites": [["Sr", "18f", 0.0324, 0.4661, 0.3078], ["Cd", "3a", 0, 0, 0], ["Sn", "3b", 0, 0, 0.5], ["B", "18f", 0.0573, 0.1916, 0.2392], ["O", "18f", 0.0105, 0.264, 0.1868], ["O", "18f", 0.0285, 0.8677, 0.1591], ["O", "18f", 0.0371, 0.1591, 0.3874]], "relaxed_in": "r²SCAN", "before_relaxation": {"source": "a calculated one from the Materials Cloud three-dimensional crystals database, as copied in the data set Massive Atomic Diversity", "space_group": "R-3", "cell": {"a": 12.168, "c": 9.171}, "sites": [["Sr", "18f", 0.0316, 0.4653, 0.3068], ["Cd", "3a", 0, 0, 0], ["Sn", "3b", 0, 0, 0.5], ["B", "18f", 0.0568, 0.1913, 0.2387], ["O", "18f", 0.011, 0.2652, 0.184], ["O", "18f", 0.0263, 0.8667, 0.1602], ["O", "18f", 0.0361, 0.1609, 0.3882]]}}, "values": {"formation_energy_eV_per_atom": -2.824, "energy_above_hull_meV_per_atom": 0, "cohesive_energy_eV_per_atom": 6.06, "band_gap_eV": 4.45, "gap_is_direct": false, "least_direct_gap_eV": 4.56, "density_g_per_cm3": 4.62, "volume_Å3_per_atom": 12.46, "magnetic_order": "none", "formation_energy_with_spin_orbit_eV_per_atom": -2.823, "band_gap_with_spin_orbit_eV": 4.45, "least_direct_gap_with_spin_orbit_eV": 4.56, "dimensions_of_bonding": 3, "is_polar": false, "nearest_neighbours_Å": {"B–O": 1.36, "Sn–O": 2.05, "Cd–O": 2.34, "Sr–O": 2.5}, "neighbours": {"Sr": "9 O at 2.50 to 3.02 Å [1 more O at 3.49 Å]", "Cd": "6 O at 2.34 Å [CdO₆ octahedron, angles 85 to 95°]", "Sn": "6 O at 2.05 Å [SnO₆ octahedron, angles 83 to 97°]", "B": "3 O (1 at 1.36, 1 at 1.37 and 1 at 1.41 Å)", "O1": "1 B at 1.36 Å and 4 Sr at 2.52 to 2.83 Å", "O2": "1 B at 1.37 Å, 1 Cd at 2.34 Å and 2 Sr at 2.50 and 2.62 Å", "O3": "1 B at 1.41 Å, 1 Sn at 2.05 Å (B–O–Sn 133°) and 3 Sr (1 at 2.64, 1 at 2.78 and 1 at 3.02 Å)"}, "shortest_distances_of_other_pairs_Å": {"Sr–B": 2.91, "Sr–Sn": 3.5, "Sr–Sr": 3.81, "Sr–Cd": 3.94}, "lowest_mixture_of_other_formulas": [{"formula": "Sr7Sn(BO3)6", "space_group": "R-3", "share_of_atoms": 0.75, "formation_energy_eV_per_atom": -2.954, "structure_is_by_analogy": true}, {"formula": "SrCdB2O5", "space_group": "C2/c", "share_of_atoms": 0.188, "formation_energy_eV_per_atom": -2.563, "structure_is_from": "the Materials Project"}, {"formula": "Cd2SnO4", "space_group": "Pbam", "share_of_atoms": 0.036, "formation_energy_eV_per_atom": -1.549, "structure_is_from": "the Materials Project"}, {"formula": "SrSn(BO3)2", "space_group": "R-3", "share_of_atoms": 0.026, "formation_energy_eV_per_atom": -2.624, "structure_is_from": "the Materials Project"}], "energy_above_that_mixture_meV_per_atom": -3}, "notes_on_the_results": {"notes": ["Through its 9 O, Sr shares faces with 2 Sr and 1 Sn, edges with 5 Sr and 3 B, and corners with 4 Sr, 2 Cd and 3 B. Through its 6 O, Cd shares corners with 12 Sr and 6 B. Through its 6 O, Sn shares faces with 6 Sr, and corners with 6 B. Through its 3 O, B shares edges with 3 Sr, and corners with 3 Sr, 1 Cd and 1 Sn.", "The formation energy is relative to fcc Sr (ferromagnetic in r²SCAN, unlike the real metal; the moments lower that metal by about 8 meV per Sr atom), hcp Cd, grey Sn, α-rhombohedral B and O₂ molecules.", "No moments survive from a start with parallel spins.", "The band gap is indirect, from the zone-boundary point k = (0, 1, 0.5) to Γ. The least direct gap lies at Γ. Here k is in the reciprocal axes of the conventional cell."]}, "run_times": {"relaxation_and_ground_state": ["The learned potential PET-MAD, first guess at the structure, which DFT may not use (32 atoms): 14 s on 4 vCPUs (AMD EPYC).", "r²SCAN single point, 2 runs (32 atoms): 9 s (3×3×3 k-mesh, spin-polarised) and 11 s (100 k-points) on 16 vCPUs (AMD EPYC).", "r²SCAN single point (32 atoms, 3×3×3 k-mesh): 13 s on 4 vCPUs (AMD EPYC).", "r²SCAN relaxation (32 atoms, 3×3×3 k-mesh, 6 steps): 9 s on 16 vCPUs (AMD EPYC).", "r²SCAN single point with band energies (32 atoms, 3×3×3 k-mesh, bands at 50 k-points): 17 s on 16 vCPUs (AMD EPYC).", "r²SCAN single point with band energies (32 atoms, 3×3×3 k-mesh, bands at 6 k-points): 15 s on 4 vCPUs (AMD EPYC).", "r²SCAN+SOC single point with band energies (32 atoms, 3×3×3 k-mesh, bands at 10 k-points): 32 s on 16 vCPUs (AMD EPYC).", "Together these used 24 vCPU-minutes."]}}